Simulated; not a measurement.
{"formula": "ZnMnTe2", "space_group": "P-4m2", "property": "dielectric response", "method": {"name": "r²SCAN+rVV10 finite displacements for the vibrations and the Born charges, by forces and Berry phases, and PBEsol+U (U = 3.9 eV on Mn) perturbation theory for the electronic permittivity, at 0 K, in its magnetic order", "program": "dft", "known_error": "In our tests on magnetic insulators, nearly all with a U, PBEsol's electronic permittivity on its own structures was typically 17% above the measured one (17 crystals, whose mean errors ran from 5 to 40%), and in CrN, where it stood in as it does here, both permittivities were about 35% above those of one measured film."}, "notes": ["The indices and the reflectance, at normal incidence, hold well below the gap and above the vibrations, and the polarisability is by Clausius and Mossotti's relation. A single permittivity is a mean over directions, and the single index and the reflectance follow from the mean electronic permittivity. The principal indices are listed lowest first, and the birefringence is their spread.", "Tensors have x along a and y in the plane of a and b, and a Born tensor is that of the atom at its site's listed position, with a row for each direction of the field.", "The listed frequencies are harmonic, at Γ and transverse, with each degenerate set given once. Stability away from Γ wasn't calculated.", "The static permittivity is for a cell that keeps its shape, so it leaves out any part from a piezoelectric strain.", "The values leave out spin–orbit coupling.", "The remaining notes are on the crystal's structure and ground state.", "Without a U, the gap in r²SCAN+rVV10 of a compound with moments on an open d shell can be several times too narrow.", "With spin–orbit coupling a gap in r²SCAN+rVV10 is usually too narrow, so it needn't be nearer the real one than the gap without.", "r²SCAN+rVV10 can choose the wrong magnetic order, or give one to a crystal that really has none."], "caution": "Some of these results are doubtful; see the notes after them.", "structure": {"cell": {"a": 4.34, "c": 6.246}, "sites": [["Zn", "1a", 0, 0, 0], ["Mn", "1c", 0.5, 0.5, 0.5], ["Te", "2g", 0, 0.5, 0.2419]], "relaxed_in": "r²SCAN+rVV10", "starting_structure": "a calculated one from the Materials Project"}, "values": {"static_permittivity": 10.2, "electronic_permittivity": 7.85, "ionic_permittivity": 2.34, "refractive_index": 2.8, "principal_refractive_indices": [2.796, 2.796, 2.813], "birefringence": 0.018, "reflectance_below_the_gap": 0.225, "electronic_polarisability_Å3_per_formula_unit": 19.5, "static_permittivity_tensor": [[10.2, 0, 0], [0, 10.2, 0], [0, 0, 10.2]], "electronic_permittivity_tensor": [[7.82, 0, 0], [0, 7.82, 0], [0, 0, 7.92]], "born_charges_e": [{"site": "Zn", "mean": 2.09, "tensor": [[2.08, 0, 0], [0, 2.08, 0], [0, 0, 2.11]]}, {"site": "Mn", "mean": 1.73, "tensor": [[1.67, 0, 0], [0, 1.67, 0], [0, 0, 1.86]]}, {"site": "Te", "mean": -1.91, "tensor": [[-1.88, 0, 0], [0, -1.87, 0], [0, 0, -1.98]]}], "infrared_active_frequencies_cm-1": [52, 170, 175, 195, 204], "permittivity_that_each_adds": [0.12, 0.8, 0.5, 0.64, 0.28], "other_optical_frequencies_cm-1": [137], "highest_polar_longitudinal_frequency_cm-1": 220}, "ground_state": {"method": "r²SCAN+rVV10", "program": "dft", "energy_above_hull_meV_per_atom": 21, "magnetic_order": "antiferromagnetic"}, "notes_on_the_results": {"notes": ["Those differ slightly, which adds to the error of any difference between the runs, and can by itself fail a check.", "Perturbation theory here doesn't take r²SCAN with spin, so the electronic permittivity is PBEsol+U's, on the same structure. HSE06 gave no electronic permittivity. The response to a field didn't converge with the k-points of our usual mesh, and no finer one was run. So PBEsol stood in for HSE06, with a U of 3.9 eV on Mn. In our tests PBEsol+U's value was 8 to 34% above HSE06's in seven magnets, and 81% in one with a narrow gap, so it doesn't compare well with another crystal's in HSE06.", "Of the 2.34 that the ions add to the mean permittivity, 0.80 comes from the vibration at 170 cm⁻¹ (kinetic energy 60% Zn and 40% Te), 0.64 from that at 195 cm⁻¹ (67% Mn and 32% Te) and 0.50 from that at 175 cm⁻¹ (81% Zn and 19% Te). The lowest vibration that adds 0.1 or more is at 52 cm⁻¹ (60% Te, 22% Zn and 18% Mn), and adds 0.12. The polar vibrations' mean frequency, weighted by what each adds and taken over inverse squares, is 143 cm⁻¹.", "The lowest optical vibration's kinetic energy is 60% Te, 22% Zn and 18% Mn, and the highest one's 85% Mn and 13% Te.", "For comparison, the crystal was relaxed again and calculated wholly in PBEsol, with a U of 3.9 eV on Mn, without dispersion forces. Its volume there is 1.5% larger. Its gap on the k-mesh is then 1.64 eV. That gives a mean electronic permittivity of 7.80 and a static one of 10.1, with the lowest vibration at 49 cm⁻¹. That relaxation, and any run in PBEsol with phonons or Berry phases, count in this record's times, but not in its values.", "A separate calculation in HSE06, on the structure that is given, and free to go on to a finer k-mesh, gave a mean electronic permittivity of 6.71."]}, "run_times": {"this_property": ["r²SCAN+rVV10 finite-difference Γ-point phonons with their ground state (8 atoms, 75 k-points, spin-polarised): 97 s on 16 vCPUs (Intel Xeon).", "r²SCAN+rVV10 single point with Berry-phase polarisation, 2 runs (8 atoms, 5×5×5 k-mesh, spin-polarised): 10 to 19 s each on 4 vCPUs (AMD EPYC).", "r²SCAN+rVV10 single point with Berry-phase polarisation, 6 runs (8 atoms, 5×5×5 k-mesh, spin-polarised): 8 to 29 s each on 16 vCPUs, summing to 95 s.", "HSE06 single point (8 atoms, 16 k-points, spin-polarised): 13 s on 16 vCPUs (Intel Xeon).", "HSE06 DFPT permittivity and Born charges with their ground state (8 atoms, 16 k-points, spin-polarised): 7.3 min on 16 vCPUs (Intel Xeon).", "PBEsol+U single point, 2 runs (8 atoms, spin-polarised): 10 s (144 k-points) and 13 s (36 k-points) on 4 vCPUs.", "PBEsol+U single point (8 atoms, 144 k-points, spin-polarised): 16 s on 4 vCPUs (Intel Xeon).", "PBEsol+U single point with band energies, 2 runs (8 atoms, 144 k-points, spin-polarised): 22 s (bands at 13 k-points) and 41 s (bands at 49 k-points) on 4 vCPUs (Intel Xeon).", "PBEsol+U DFPT permittivity and Born charges with their ground state (8 atoms, 16 k-points, spin-polarised): 97 s on 4 vCPUs (Intel Xeon).", "PBEsol+U DFPT permittivity and Born charges with their ground state (8 atoms, 75 k-points, further k-points of its own for the field's response, spin-polarised): 56 s on 16 vCPUs (Intel Xeon).", "PBEsol+U relaxation (8 atoms, 36 k-points, spin-polarised, 5 steps): 10 s on 4 vCPUs (AMD EPYC 9R45).", "PBEsol+U single point with band energies (8 atoms, 144 k-points, bands at 49 k-points, spin-polarised): 36 s on 4 vCPUs (Intel Xeon 6975P-C).", "PBEsol+U single point with band energies (8 atoms, 144 k-points, bands at 13 k-points, spin-polarised): 8 s on 16 vCPUs (AMD EPYC).", "PBEsol+U DFPT Γ-point phonons, permittivity and Born charges with their ground state (8 atoms, 75 k-points, further k-points of its own for the field's response, spin-polarised): 31 s on 16 vCPUs (AMD EPYC).", "Together these used 3.6 vCPU-hours."]}}